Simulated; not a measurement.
{"formula": "PbTe", "space_group": "Fm-3m", "property": "point defect", "of": {"defect": "interstitial Pb"}, "method": {"name": "r²SCAN+rVV10 supercell at one k-point, searched from several starting structures in PBEsol, corrected for its size, and set against HSE06's band edges", "program": "VASP 6.6.1, with our DFT code for the band edges and the permittivity, and pydefect 0.10.1 for the correction", "known_error": "This sort of defect wasn't checked systematically, but donors' levels deeper than 0.1 eV were 0.4 eV from measured ones on average, and anion vacancies' 0.6 eV; formation energies were 0.5 eV off for Schottky and Frenkel pairs, nearly all in halides, and a like calculation of neutral oxygen vacancies was 0.8 eV off."}, "notes": ["The remaining notes are on the crystal's structure and ground state.", "The ground state's two gaps alone don't show whether spin–orbit coupling has inverted the bands.", "Without spin–orbit coupling, the gap in r²SCAN+rVV10 of a compound of Pb, Bi or Po can be far wider than the real one, as it is in PbTe and Bi₂Te₃.", "With spin–orbit coupling a gap in r²SCAN+rVV10 is usually too narrow, unless the bands are inverted, so it needn't be nearer the real one than the gap without."], "caution": "Some of these results are doubtful; see the notes after them.", "structure": {"cell": {"a": 6.49}, "sites": [["Pb", "4a", 0, 0, 0], ["Te", "4b", 0.5, 0.5, 0.5]], "relaxed_in": "r²SCAN+rVV10", "starting_structure": "a calculated one from the Materials Project"}, "values": {"host_band_gap_eV": 1.15, "stable_charges": [2, 0], "further_charges_may_be_stable": true, "transition_levels": [{"charges": "+2/0", "above_valence_band_eV": 0.99, "below_conduction_band_eV": 0.16}], "formation_energy_with_fermi_level_at_valence_band_top_eV": {"+4": 0.73, "+3": 0.67, "+2": 0.56, "+1": 1.66, "0": 2.54}, "formation_energy_with_fermi_level_in_mid_gap_eV": 1.71, "growth_for_these_energies": {"favours_the_defect": "most", "chemical_potentials_from_elements_at_0_K_eV": {"Pb": 0.0}, "in_equilibrium_with": ["elemental Pb"]}, "opposite_growth": {"chemical_potentials_from_elements_at_0_K_eV": {"Pb": -0.98}, "in_equilibrium_with": ["elemental Te"], "adds_to_formation_energy_eV": 0.98}, "capture_of_a_carrier": {"charge_before": 0, "captures": "hole", "zero_phonon_line_eV": 0.88, "relaxation_energy_eV": 0.19, "mean_phonon_energy_meV": 9, "huang_rhys_factor": null, "classical_barrier_to_nonradiative_capture_eV": 0.6, "emission_peak_if_radiative_eV": 0.69, "emission_width_at_300_K_eV": 0.24}}, "ground_state": {"method": "r²SCAN+rVV10", "program": "our DFT code", "energy_above_hull_meV_per_atom": 0, "magnetic_order": "none"}, "repeats": [{"of": "the study of a defect", "report": ["Where the record gives no value, any figure that this repeat has for it isn't a value either.", "With r²SCAN+rVV10, our DFT code recomputed the charge states that are stable or nearly so, on VASP's structures, with its own PAW files and elemental energies. The conditions of growth, the permittivity and HSE06's shift of the band edges weren't recomputed. Our DFT code's orbitals weren't examined, so VASP's runs decide which states count, and which of them move with a band edge. VASP's values are in brackets. Counting from the valence-band top, it has (+2/0) at 0.98 eV (0.99 eV). The defect's formation energy in mid-gap is 1.68 eV (1.71 eV), and its cost there from its element is 1.68 eV (1.71 eV), and its emission peaks at 0.68 eV (0.69 eV). The band is 0.24 eV wide (0.24 eV) at 300 K, but that keeps the phonons' energy from VASP's forces. The light is that of the transition that was picked from VASP's levels, and its relaxation is 0.20 eV (0.19 eV).", "VASP finds no acceptor level, and the states that our DFT code repeated give none.", "The repeat doesn't remove any doubt that the notes give."], "run_times": {"this_calculation": ["Our DFT code, r²SCAN+rVV10 single point, 4 runs (1 k-point): from 15 s (54 atoms) to 50 s (55 atoms, charged cell) on 4 vCPUs (AMD EPYC), summing to 2.3 min.", "Our DFT code, r²SCAN+rVV10 single point, 3 runs (55 atoms, 1 k-point, spin-polarised, charged cell): 26 to 35 s each on 16 vCPUs, summing to 89 s.", "pydefect, finite-size charge corrections, 5 runs: 2 to 3 s each on 4 vCPUs (AMD EPYC), summing to 11 s.", "Our DFT code, r²SCAN+rVV10 single point with band energies, 2 runs (2 atoms, 7×7×7 k-mesh): 4 s (bands at 26 k-points) and 5 s (bands at 4 k-points) on 4 vCPUs (AMD EPYC).", "Together these used 34 vCPU-minutes."]}}], "notes_on_the_results": {"notes": ["Charges from +4 to 0 were calculated, in a supercell of 54 atoms whose images lie 13.8 Å apart. There, at one mean-value k-point, away from Γ, VASP relaxed twelve defect structures with PBEsol, and then, with r²SCAN+rVV10, the best at each charge that the defect held. A relaxation stops, often at its first step in the second functional, once it is predicted to gain under 4 meV more in the first or 8 meV in the second, and that gain is counted. One that runs out of steps may have up to 50 meV left. The size correction (after Kumagai and Oba) uses a static permittivity of over 200.", "Aligned by the mean electrostatic potential, HSE06's valence-band top lies 0.13 eV below r²SCAN+rVV10's, and its conduction-band bottom 0.01 eV above r²SCAN+rVV10's, whose gap is 1.02 eV with the supercell's settings. These values leave out spin–orbit coupling, which narrows the ground state's gap by 0.93 eV. Unless it is said below, a deep level stays put while those edges move, so its depth changes by that edge's shift.", "The level (+2/0) takes more than one electron at once (negative U), and there the charge +1 lies 0.11 eV higher.", "At a charge of +2, it has 4 Te at 3.04 to 3.11 Å and 4 Pb at 3.23 to 3.28 Å. At a charge of 0, it has 4 Pb at 3.00 to 3.43 Å and 3 Te at 3.00 to 3.07 Å, and one Pb atom has moved 1.1 Å away from it.", "At a charge of 0 the defect can capture a hole from the valence-band top, which frees 0.88 eV. The atoms then move, by 19.9 amu^½ Å in mass-weighted distance, and give 0.19 eV to phonons, so the emission peaks at 0.69 eV. Of that relaxation, 0.06 eV is the correction for the cell's size, mostly for the ions' polarisation beyond it. The motion and its forces are only those within the cell. By the forces that set off that motion, the phonons' mean energy is 9 meV, and so the Huang–Rhys factor is 20. That makes the band 0.10 eV wide at half its height in the cold, and 0.24 eV at 300 K. The two states' parabolas cross 0.60 eV up, which is the classical barrier to capture without light. Any error in HSE06's gap passes into these energies. This capture is at the level (+1/0), 0.88 eV above the valence-band top and 0.27 eV below the conduction-band bottom. That isn't among the levels above, since the state at a charge of +1 misses being stable by 0.11 eV where it comes nearest. In that state, with one unpaired electron and 31% of the atoms' spin on two Pb, it has 4 Te at 3.04 to 3.20 Å and 4 Pb at 3.16 to 3.29 Å. Stiff modes rule the phonons' mean energy, and far softer ones the atoms' motion, so that Huang–Rhys factor can't be trusted. In our tests in GaN, this method's emission peaks were 0.15 to 0.9 eV too low.", "No run was made at a negative charge, since the search stops where PBEsol shows no level of the defect's own for more electrons, so such a state isn't ruled out. Not every starting structure settled in the search for a distortion that traps an electron at a charge of +4, so a lower state at a charge of +3 may have been missed.", "At a charge of +4 and +3, where it isn't stable, the last carriers may be the band's own, which only so small a cell holds near the defect. Each charge's spin was chosen in PBEsol, at a k-point that splits degenerate levels, so a higher one may be the true one. Only the nearest neighbours are listed, so longer bonds may be left out.", "The remaining notes are on the crystal's structure and ground state.", "The crystal's relaxation began in space group Pnma with 8 atoms in the primitive cell, and ended within 0.03 Å of the higher symmetry of space group Fm-3m."]}, "run_times": {"this_property": ["Our DFT code, r²SCAN single point, 2 runs (2 atoms): 5 s (5×5×5 k-mesh) and 5 s (8×8×8 k-mesh) on 4 vCPUs (AMD EPYC).", "Our DFT code, r²SCAN single point with band energies, 3 runs (2 atoms): from 5 s (7×7×7 k-mesh, bands at 4 k-points) to 6 s (5×5×5 k-mesh, bands at 13 k-points) on 4 vCPUs (AMD EPYC), summing to 17 s.", "Our DFT code, HSE06 single point with band energies (2 atoms, 6×6×6 k-mesh, bands at 1 k-point): 8 s on 16 vCPUs (AMD EPYC).", "Our DFT code, r²SCAN DFPT Γ-point phonons, permittivity and Born charges with their ground state (2 atoms, 7×7×7 k-mesh, 11×11×11 k-mesh for the density and further k-points of its own for the field's response): 56 s on 4 vCPUs (AMD EPYC).", "Our DFT code, r²SCAN DFPT Γ-point phonons with their ground state (2 atoms, 11×11×11 k-mesh): 16 s on 4 vCPUs (AMD EPYC).", "pydefect, finite-size charge corrections, 16 runs: 1 to 3 s each on 4 vCPUs (AMD EPYC), summing to 29 s.", "Its runs, timed or not, include those on the perfect crystal, and any on an element, but not those behind its hull of competing phases."]}}